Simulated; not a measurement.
{"formula": "SrPd2Sn3", "space_group": "C2/m", "property": "orbital make-up of the electronic states", "method": {"name": "r²SCAN, with Löwdin's projections of the states", "program": "our DFT code", "known_error": "In our tests on 61 crystals, our DFT code and VASP agreed within 0.05 eV on a centre and 1 point on a share nine times in ten, but another choice of orbitals often changes a share by 10 to 60% of itself, and typically moves a centre by 0.1 eV, or by 0.3 for an early metal's d and 0.7 for a metal's p."}, "notes": ["Our DFT code projects the states on free atoms' orbitals, made orthogonal by Löwdin's method, and our own script averages over energy, so counts and shares are approximate.", "A shell's centre is the mean energy of the middle 80% of its filled states, over all its element's atoms, and its marks are the means around their 10% and 90% points. Its count includes its share of the bonds, so a formally empty shell has one too.", "Energies are from the Fermi level, and states are counted down to −12 eV, or −17 for Sn 5s and Sn 5p. A shell may have gaps between its marks, so its centre is a mean and needn't be a level. Weight in a distant band can pull a mark far out, and the centre too.", "Densities of states are of both spins, and are converged to about 5%, except beside narrow peaks and in dips. Those at the Fermi level are averaged over about 0.1 eV, so beside a steep edge they take in its tail.", "The rest of the states lies in shells that aren't named, such as most elements' outer s, or in no orbital, as between the atoms. Most metals' empty p shells aren't projected on, so their neighbours' counts and shares take in part of that weight.", "The empty d shell of Sr is projected on for the shares, and not for the counts.", "The d shell of Sr is wide enough to take in part of the neighbours' states, so its weight at the Fermi level can be too high.", "These states are calculated without spin–orbit coupling, which would split Sn 5p."], "values": {"filled_shells": {"Pd 4d": {"electrons_per_atom": 9.4, "centre_eV": -3.34, "lower_mark_eV": -4.8, "upper_mark_eV": -1.9}, "Sn 5s": {"electrons_per_atom": 1.5, "centre_eV": -7.41, "lower_mark_eV": -10.0, "upper_mark_eV": -1.8}, "Sn 5p": {"electrons_per_atom": 2.8, "centre_eV": -3.16, "lower_mark_eV": -7.0, "upper_mark_eV": -0.6}}, "states_at_the_fermi_level_per_eV_per_atom": 0.33, "mean_states_per_eV_per_atom_in_ranges_from_the_fermi_level": {"−1.5 to 0 eV": 0.44, "−0.3 to 0 eV": 0.34, "0 to 0.3 eV": 0.31, "0 to 1.5 eV": 0.35}, "shares_at_the_fermi_level_percent": {"Sn 5p": 49, "Pd 4d": 18, "Sr 4d": 15, "Sn 5s": 10, "the rest": 8}, "states_at_the_fermi_level_per_eV_per_atom_of_its_element": {"Sr 4d": 0.3, "Pd 4d": 0.18, "Sn 5s": 0.068, "Sn 5p": 0.32}}, "structure": {"cell": {"a": 17.833, "b": 4.477, "c": 11.275, "beta": 109.79}, "sites": [["Sr", "2a", 0, 0, 0], ["Sr", "4i", 0.1578, 0, 0.7012], ["Pd", "4i", 0.1965, 0, 0.123], ["Pd", "4i", 0.3613, 0, 0.5564], ["Pd", "4i", 0.4774, 0, 0.2184], ["Sn", "2d", 0, 0.5, 0.5], ["Sn", "4i", 0.0399, 0, 0.3468], ["Sn", "4i", 0.2166, 0, 0.3794], ["Sn", "4i", 0.3255, 0, 0.0444], ["Sn", "4i", 0.3742, 0, 0.8111]], "relaxed_in": "r²SCAN", "starting_structure": "a calculated one from the Alexandria database"}, "ground_state": {"method": "r²SCAN", "program": "our DFT code", "energy_above_hull_meV_per_atom": 57, "magnetic_order": "none"}, "notes_on_the_results": {"notes": ["Within 1.5 eV of the Fermi level the density of states, per eV and atom and averaged over about 0.1 eV, is highest (0.57) at the lower end of that range. Within 1.5 eV of the Fermi level it is lowest (0.28) at +0.30 eV."]}, "run_times": {"this_property": ["Our DFT code, r²SCAN single point with density of states, 2 runs (18 atoms, 256 k-points, 1,575-point k-mesh for the density of states): 4.2 to 5.1 min each on 16 vCPUs (Intel Xeon).", "Of these, the runs added for the analysis of the shells (methods run: r²SCAN) used 68 vCPU-minutes.", "Of these, the runs added for the analysis of the Fermi level (methods run: r²SCAN) used 81 vCPU-minutes.", "A calculation may also rest on runs that weren't added for it."]}}